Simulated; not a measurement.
{"formula": "MoSi", "space_group": "Cmcm", "property": "Bader charges", "method": {"name": "r²SCAN, with Bader's analysis of the density", "program": "our DFT code", "known_error": "In our tests on over 100 crystals, our DFT code's and VASP's mean charges of an element differed by 0.01 e in the median, and by about 0.3 e at most, in perchlorates, where our DFT code's match a calculation with all the electrons."}, "notes": ["A Bader charge is not an oxidation state: in a salt it's usually smaller, and in an alloy it also counts how the atoms share the space.", "Our own script averages the atoms' charges, and gives any maximum of the density on a bond between two like atoms of a non-metal or metalloid to those atoms.", "Electrons between the atoms, as in an electride, count as an atom's unless the density has a maximum there."], "caution": "The crystal's structure or ground state is in some doubt; see the notes after the results.", "values": {"mean_charges_e": {"Mo": 0.27, "Si": -0.27}, "mean_basin_volumes_Å3": {"Mo": 15.0, "Si": 13.1}}, "structure": {"cell": {"a": 3.066, "b": 8.895, "c": 4.116}, "sites": [["Mo", "4c", 0, 0.1387, 0.25], ["Si", "4c", 0, 0.4145, 0.25]], "relaxed_in": "r²SCAN", "starting_structure": "a calculated one from the Alexandria database"}, "ground_state": {"method": "r²SCAN", "program": "our DFT code", "energy_above_hull_meV_per_atom": 100, "magnetic_order": "none"}, "notes_on_the_results": {"notes": ["The remaining notes are on the crystal's structure and ground state.", "Another structure of this formula, one from Alexandria in space group P4/nmm, lies 43 meV per atom below the crystal."]}, "run_times": {"this_property": ["Our DFT code, r²SCAN single point with Bader charges (4 atoms, 3,888 k-points): 22 s on 4 vCPUs (AMD EPYC)."]}}